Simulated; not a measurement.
{"series": "Rh(CH2CHCH2)* + O* → Rh* + CH2CH(CH2)O*, on the clean faces of conductors", "what_changes": "the face", "about": "These values are gathered from the members' own records, and the series may have further members that aren't given here. A pair of members is compared in the methods that have both. The methods disagree on it if two put it in opposite orders, each by more than any stated margin, and it's otherwise too close to tell if one is within that margin. Signs are counted likewise. A percentage is null where the mean size is within the margin. Agreement between methods doesn't show that they're right.", "quantities": [{"quantity": "the reaction's energy, in eV", "methods_and_checks": ["Plane-wave PAW DFT. rev-vdW-DF2 made the structures and vibrations, from starts that learned potentials proposed, and r²SCAN+rVV10, optB88-vdW and RPBE are single points on those structures. optB88-vdW is close kin to rev-vdW-DF2, so their agreement shows little, and RPBE has no dispersion, so it binds large fragments too weakly. A star marks what is adsorbed. Each fragment is alone in its cell on a clean face, where a film that grows is crowded and rough. Energies are electronic, with no zero-point energy unless they say so. Against 9 binding energies of H, O and small molecules on Ru, Rh and Ir, derived from measurements, the mean absolute error was 0.33 eV (29% of the mean size) in rev-vdW-DF2, 0.49 (43%) in r²SCAN+rVV10, 0.33 (29%) in optB88-vdW and 0.29 (25%) in RPBE. In rev-vdW-DF2, all of them were too strong. RPBE's error is mostly that of NH₃ and two alkanes, which it binds too weakly or not at all. In rev-vdW-DF2, 7 differences between them of over 0.2 eV (0.61 on average) were 25% off, and 100% had the right sign. So rev-vdW-DF2 missed our pass mark (0.2 eV and 25%, with differences under 50% off and 85% right in sign). Trends between faces are barely tested. No measured case had a halogen, a precursor or a large ligand, or was on Mo or a compound. In all 26 whole reactions that were checked against tabulated enthalpies (of metal halides, carbonyls and RuO₄), all four methods put the way from the gaseous precursor to the film too far uphill, by a mean 1.6 to 1.9 eV a molecule (47% to 57% of the mean size). Their spread doesn't show this error, and how it's shared among the steps is unknown."], "members": [{"member": "Rh(100)", "rev-vdW-DF2": 0.53, "r²SCAN+rVV10": 0.6, "optB88-vdW": 0.51, "RPBE": 0.56}, {"member": "Rh(211)", "rev-vdW-DF2": 1.27, "r²SCAN+rVV10": 1.31, "optB88-vdW": 1.25, "RPBE": 1.4}], "agreement": {"margin": 0.05, "all methods but RPBE": {"on_each_member's_sign": {"agree": 2, "disagree": 0}, "on_each_pair's_order": {"agree": 1, "disagree": 0}}, "all methods": {"on_each_member's_sign": {"agree": 2, "disagree": 0}, "on_each_pair's_order": {"agree": 1, "disagree": 0}}, "r²SCAN+rVV10 against rev-vdW-DF2": {"on_each_member's_sign": {"agree": 2, "disagree": 0}, "on_each_pair's_order": {"agree": 1, "disagree": 0}, "mean_difference": 0.055, "mean_absolute_difference_as_percent_of_the_mean_size": 6.1, "mean_absolute_difference_in_changes_between_members_as_percent_of_their_mean_size": 4.1}, "optB88-vdW against rev-vdW-DF2": {"on_each_member's_sign": {"agree": 2, "disagree": 0}, "on_each_pair's_order": {"agree": 1, "disagree": 0}, "mean_difference": -0.02, "mean_absolute_difference_as_percent_of_the_mean_size": 2.2, "mean_absolute_difference_in_changes_between_members_as_percent_of_their_mean_size": 0.0}, "RPBE against rev-vdW-DF2": {"on_each_member's_sign": {"agree": 2, "disagree": 0}, "on_each_pair's_order": {"agree": 1, "disagree": 0}, "mean_difference": 0.08, "mean_absolute_difference_as_percent_of_the_mean_size": 8.9, "mean_absolute_difference_in_changes_between_members_as_percent_of_their_mean_size": 13.5}}}, {"quantity": "the barrier, as the rise from the reactants to the highest of them, the top and the products, in eV", "methods_and_checks": ["Plane-wave PAW DFT. rev-vdW-DF2 made the structures and vibrations, from starts that learned potentials proposed, and r²SCAN+rVV10, optB88-vdW and RPBE are single points on those structures. optB88-vdW is close kin to rev-vdW-DF2, so their agreement shows little, and RPBE has no dispersion, so it binds large fragments too weakly. A star marks what is adsorbed. Each fragment is alone in its cell on a clean face, where a film that grows is crowded and rough. Energies are electronic, with no zero-point energy unless they say so. Against 15 barriers of small molecules on Ru, Rh, Ir and NiAl, derived from measurements (three are those of functionals that match molecular beams, one of them RPBE), the mean absolute error was 0.41 eV (46% of the mean size) in rev-vdW-DF2, 0.50 (55%) in r²SCAN+rVV10, 0.35 (39%) in optB88-vdW and 0.16 (18%) in RPBE. On average rev-vdW-DF2 put the 7 from the gas 0.56 eV (77%) too low, the 5 splittings on the surface 0.29 eV (31%) too low and the 3 recombinations 0.28 eV (22%) too high. In rev-vdW-DF2, 29 differences between them of over 0.2 eV (0.87 on average) were 58% off, and 86% had the right sign. So rev-vdW-DF2 missed our pass mark (0.2 eV and 25%, with differences under 50% off and 85% right in sign). RPBE met it. Trends between faces are barely tested. No measured case had a halogen, a precursor or a large ligand, or was on Mo or a silicide. In all 26 whole reactions that were checked against tabulated enthalpies (of metal halides, carbonyls and RuO₄), all four methods put the way from the gaseous precursor to the film too far uphill, by a mean 1.6 to 1.9 eV a molecule (47% to 57% of the mean size). Their spread doesn't show this error, and how it's shared among the steps is unknown."], "members": [{"member": "Rh(100)", "rev-vdW-DF2": 1.59, "r²SCAN+rVV10": 1.71, "optB88-vdW": 1.56, "RPBE": 1.63}, {"member": "Rh(211)", "rev-vdW-DF2": 1.91, "r²SCAN+rVV10": 2.02, "optB88-vdW": 1.86, "RPBE": 2.02}], "agreement": {"margin": 0.05, "all methods but RPBE": {"on_each_member's_sign": {"agree": 2, "disagree": 0}, "on_each_pair's_order": {"agree": 1, "disagree": 0}}, "all methods": {"on_each_member's_sign": {"agree": 2, "disagree": 0}, "on_each_pair's_order": {"agree": 1, "disagree": 0}}, "r²SCAN+rVV10 against rev-vdW-DF2": {"on_each_member's_sign": {"agree": 2, "disagree": 0}, "on_each_pair's_order": {"agree": 1, "disagree": 0}, "mean_difference": 0.115, "mean_absolute_difference_as_percent_of_the_mean_size": 6.6, "mean_absolute_difference_in_changes_between_members_as_percent_of_their_mean_size": 3.1}, "optB88-vdW against rev-vdW-DF2": {"on_each_member's_sign": {"agree": 2, "disagree": 0}, "on_each_pair's_order": {"agree": 1, "disagree": 0}, "mean_difference": -0.04, "mean_absolute_difference_as_percent_of_the_mean_size": 2.3, "mean_absolute_difference_in_changes_between_members_as_percent_of_their_mean_size": 6.2}, "RPBE against rev-vdW-DF2": {"on_each_member's_sign": {"agree": 2, "disagree": 0}, "on_each_pair's_order": {"agree": 1, "disagree": 0}, "mean_difference": 0.075, "mean_absolute_difference_as_percent_of_the_mean_size": 4.3, "mean_absolute_difference_in_changes_between_members_as_percent_of_their_mean_size": 21.9}}}]}